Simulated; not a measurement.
{"material": "amorphous SiO₂/largely crystalline HfO₂ with an oxide layer of 50% P and 50% U", "family": "dipole layers between amorphous silica and largely crystalline hafnia", "design": {"dopant": "U", "codopant": "P", "share": 50}, "added_cations_1e14_per_cm2": {"P": 3.63, "U": 3.63}, "method": "Learned potentials made this structure. NEP89 quenched the two films, and PET-MAD relaxed them, and then, with every mass set to 25 u, melted the middle of the stack at 5000 K, held it at 3200 K for 4.5 ps, cooled it to 1400 K in 9 ps and then to 100 K, and relaxed it. r²SCAN at 500 eV (PAW, Γ point, dipole correction) then relaxed it for up to 12 steps, towards 0.12 eV/Å. Atoms tagged 0 stayed where the potentials put them, and those tagged 2 moved as one body. The undoped stacks' and crystalline oxides' values were calculated beforehand in the DFT code, with the same PAW files. A threshold shift is the vacuum step of a blank, which is the same stack with a layer of HfO₂, less this stack's. In trials with P alone, no chain of bonds joined the silica to the hafnia in 3 of 16 cells. The shift of such a cell is that of two separate faces with the oxide between them, and not of a bonded gate stack.", "check_against_measurements": "This method missed its check: for six elements, differences between mean shifts were 0.32 V off, where 0.25 was allowed and predicting no change gives 0.44. That supports a large change's direction, and not its size. The other quantities are unchecked. No measured shift was compared for P. No measured shift was compared for U.", "limits": "There is no silicon channel, gate metal or fixed charge, and the layer was put at the interface by hand. The potentials have no explicit long-range electrostatics. PET-MAD's energies favour large dipoles more than r²SCAN's do, so it probably exaggerates differences between layers. The slab's free faces can set its gap. The melt's height is fixed by an assumed volume for each oxide, which the added thickness mostly repeats.", "note": "This is one small glass. Its step scatters from glass to glass by 0.6 to 1.2 V, depending on the layer, so only the mean of many is a prediction. A state's shares are as the DFT code divides it among the atoms, and another division would give other shares.", "zero_of_the_shifts": "The blank only adds HfO₂ to HfO₂, which should shift nothing, yet its vacuum step lies 0.26 ± 0.05 V from that of the stack with no layer, for an unknown cause. So the zero of these shifts is unsure by about that much, and those from the blank were mostly more negative than the measured ones.", "threshold_shift_of_all_cells_V": {"mean": -0.467, "standard_error": 0.073, "cells": 119, "mean_from_the_stack_with_no_layer": -0.19}, "r2SCAN": {"vacuum_step_hafnia_less_silica_eV": -0.705, "slab_gap_eV": 1.411, "highest_filled_state_shares": {"O": 0.96, "Si": 0.0, "Hf": 0.04, "P": 0.0, "U": 0.0}, "lowest_empty_state_shares": {"O": 0.08, "Si": 0.0, "Hf": 0.0, "P": 0.0, "U": 0.91}, "threshold_shift_V": -0.883, "largest_force_left_eV_per_angstrom": 0.094, "dopants": {"P": {"effective_coordination_number": 3.97, "oxygen_bond_angstrom": 1.539, "share_of_its_oxygens_on_Si": 0.06, "share_of_its_oxygens_on_Hf": 0.88}, "U": {"effective_coordination_number": 4.43, "oxygen_bond_angstrom": 2.005, "share_of_its_oxygens_on_Si": 0.26, "share_of_its_oxygens_on_Hf": 0.53}}, "Si_O_Si_bridges": 44, "oxygens_on_one_Si": 7, "O_O_bonds": 0}, "structure_from_the_learned_potentials": {"cell_angstrom": [10.5, 10.5, 31.0], "elements": "O Si O O Si O O O O O O O Si Si O O Si Si O O Si O O O O O O Si Si O Si Si O Si Si Si O Si O O O Si Si O O O O O Si Si O O Si Si O O O O O O Si O O O O Si O O O O Si O O O O Hf O O Hf O O O O O O O Hf O O O O O O Hf O O O O Hf O O O Hf Hf O O Hf Hf O O O O O O O O Hf O Hf O Hf Hf O Hf O Hf O Hf O Hf Hf O Hf O O Hf O Hf Hf O O Hf O Hf O P O O U O O O O O O P O O U U O O O O P P O O O O O O O U", "tags": "111010100010011100000100100111111011000101011111000100100001010010110010122222112211112221212122112212111122211111121222122221212111212122211211111111111111111111111111111111", "positions_angstrom": [[0.921, 3.698, 12.381], [1.92, 7.581, 11.989], [10.004, 2.016, 11.045], [10.174, 3.996, 5.485], [6.103, 2.089, 12.093], [6.128, 1.006, 5.963], [5.923, 2.032, 10.485], [4.032, 7.667, 8.586], [0.287, 7.834, 7.801], [8.171, 8.088, 8.151], [1.85, 3.025, 10.007], [9.475, 1.37, 5.876], [5.433, 10.312, 6.857], [3.108, 2.94, 9.044], [9.798, 8.438, 10.114], [9.486, 10.249, 11.912], [9.619, 8.668, 8.551], [2.504, 10.096, 7.119], [2.319, 4.42, 5.864], [2.261, 8.677, 6.317], [0.765, 8.012, 6.257], [6.966, 6.871, 10.238], [1.303, 0.606, 6.746], [10.314, 9.224, 5.646], [8.216, 8.046, 12.223], [5.412, 8.695, 6.54], [7.575, 3.194, 5.787], [1.708, 4.844, 13.216], [4.588, 8.679, 12.24], [3.009, 4.055, 13.825], [7.053, 6.984, 11.835], [8.753, 1.022, 11.263], [10.198, 4.378, 10.11], [4.936, 7.294, 7.282], [7.142, 4.574, 13.773], [0.503, 3.249, 10.917], [6.409, 2.52, 8.089], [6.594, 1.3, 9.151], [6.242, 6.45, 7.729], [3.898, 1.667, 8.869], [8.523, 5.543, 8.709], [9.615, 8.674, 11.698], [10.264, 0.127, 6.53], [8.031, 0.848, 9.806], [1.2, 5.217, 17.158], [3.099, 8.355, 12.803], [7.471, 5.656, 12.63], [5.543, 7.355, 12.28], [9.132, 2.937, 6.194], [0.816, 5.0, 6.117], [6.099, 10.469, 8.34], [2.151, 7.894, 10.416], [6.217, 2.586, 6.464], [9.75, 4.507, 8.583], [8.466, 4.171, 14.564], [9.269, 3.171, 7.798], [0.504, 5.069, 7.715], [4.152, 6.164, 6.406], [0.719, 6.55, 5.553], [4.379, 9.227, 10.71], [3.755, 4.588, 6.636], [6.246, 3.463, 12.997], [2.544, 9.824, 8.711], [3.454, 4.271, 8.2], [0.428, 8.06, 12.42], [7.463, 6.754, 8.722], [4.664, 1.62, 12.686], [7.585, 1.428, 12.324], [3.888, 0.28, 6.716], [4.923, 3.544, 6.138], [3.291, 8.691, 9.598], [9.679, 10.195, 7.993], [9.25, 0.581, 21.863], [2.814, 2.4, 23.495], [0.088, 2.392, 23.689], [4.218, 7.642, 23.985], [2.846, 0.643, 25.446], [8.098, 0.644, 25.446], [8.345, 7.602, 18.07], [8.068, 1.161, 17.274], [0.082, 5.888, 23.694], [8.092, 4.143, 25.46], [6.925, 2.982, 19.98], [0.688, 10.436, 18.106], [3.029, 0.117, 17.103], [7.751, 10.41, 15.118], [9.465, 4.139, 23.985], [2.842, 4.14, 25.455], [0.407, 0.637, 25.504], [0.37, 3.066, 15.653], [2.805, 5.886, 23.498], [9.342, 6.448, 16.61], [8.055, 5.886, 23.499], [9.855, 5.999, 21.121], [8.065, 2.402, 23.499], [0.088, 9.387, 23.686], [4.074, 0.665, 21.848], [3.831, 7.66, 21.839], [1.556, 2.391, 25.077], [8.095, 7.64, 25.45], [1.242, 10.168, 21.105], [5.653, 7.646, 25.515], [3.879, 3.762, 17.945], [1.361, 1.279, 16.65], [1.395, 6.175, 21.006], [3.148, 5.234, 19.31], [4.218, 4.143, 23.984], [6.807, 2.394, 25.082], [5.334, 9.391, 23.693], [9.25, 4.164, 21.844], [8.654, 9.253, 19.635], [7.969, 6.234, 20.019], [9.434, 7.781, 21.858], [6.766, 0.879, 21.33], [2.243, 1.169, 14.713], [0.403, 7.64, 25.51], [7.312, 2.92, 18.005], [5.658, 0.643, 25.507], [9.47, 7.638, 23.982], [5.651, 4.143, 25.514], [0.264, 9.377, 19.616], [4.224, 0.645, 23.981], [2.843, 7.639, 25.452], [6.802, 5.892, 25.085], [5.339, 2.395, 23.692], [8.371, 2.323, 21.379], [5.331, 5.894, 23.698], [3.038, 9.48, 21.298], [2.812, 9.39, 23.497], [3.416, 5.775, 21.295], [1.538, 6.343, 18.76], [5.797, 9.669, 17.177], [1.554, 9.387, 25.077], [2.636, 7.43, 17.31], [8.064, 9.39, 23.498], [5.034, 2.243, 21.076], [0.4, 4.138, 25.511], [9.475, 0.639, 23.98], [6.805, 9.391, 25.079], [4.249, 3.991, 21.857], [5.554, 2.906, 17.282], [1.551, 5.887, 25.081], [10.067, 0.542, 15.822], [7.841, 9.608, 21.431], [7.257, 4.883, 17.209], [8.71, 0.12, 16.328], [1.155, 2.625, 18.317], [9.347, 3.57, 17.81], [10.112, 4.771, 15.911], [4.074, 2.501, 19.462], [9.695, 2.271, 19.832], [5.445, 5.903, 20.5], [0.201, 4.603, 19.569], [6.395, 7.583, 18.855], [0.76, 5.536, 14.294], [10.414, 3.253, 18.908], [8.75, 9.222, 16.997], [6.603, 7.978, 21.319], [3.683, 8.944, 17.906], [3.844, 2.304, 14.538], [5.092, 1.028, 15.25], [2.956, 2.824, 16.484], [2.161, 5.996, 12.176], [4.247, 9.776, 19.577], [6.542, 6.891, 20.239], [6.189, 5.677, 16.408], [4.186, 8.59, 15.558], [4.823, 5.482, 17.054], [2.132, 8.31, 19.574], [5.433, 9.633, 13.244], [10.194, 7.285, 19.081], [6.064, 5.11, 14.937], [6.71, 7.122, 16.311], [5.841, 9.441, 15.283]]}, "structure_after_r2SCAN": {"cell_angstrom": [10.5, 10.5, 31.0], "elements": "O Si O O Si O O O O O O O Si Si O O Si Si O O Si O O O O O O Si Si O Si Si O Si Si Si O Si O O O Si Si O O O O O Si Si O O Si Si O O O O O O Si O O O O Si O O O O Si O O O O Hf O O Hf O O O O O O O Hf O O O O O O Hf O O O O Hf O O O Hf Hf O O Hf Hf O O O O O O O O Hf O Hf O Hf Hf O Hf O Hf O Hf O Hf Hf O Hf O O Hf O Hf Hf O O Hf O Hf O P O O U O O O O O O P O O U U O O O O P P O O O O O O O U", "tags": "111010100010011100000100100111111011000101011111000100100001010010110010122222112211112221212122112212111122211111121222122221212111212122211211111111111111111111111111111111", "positions_angstrom": [[0.873, 3.67, 12.384], [1.92, 7.532, 11.947], [10.039, 1.926, 11.04], [10.174, 3.996, 5.485], [6.098, 2.049, 12.104], [6.128, 1.006, 5.963], [5.943, 2.048, 10.495], [4.032, 7.667, 8.586], [0.287, 7.834, 7.801], [8.171, 8.088, 8.151], [1.855, 3.03, 10.026], [9.475, 1.37, 5.876], [5.433, 10.312, 6.857], [3.109, 2.944, 9.055], [9.783, 8.418, 10.116], [9.413, 10.176, 11.939], [9.619, 8.668, 8.551], [2.504, 10.096, 7.119], [2.319, 4.42, 5.864], [2.261, 8.677, 6.317], [0.765, 8.012, 6.257], [6.944, 6.869, 10.23], [1.303, 0.606, 6.746], [10.314, 9.224, 5.646], [8.246, 7.908, 12.254], [5.412, 8.695, 6.54], [7.575, 3.194, 5.787], [1.741, 4.815, 13.128], [4.586, 8.623, 12.242], [3.057, 4.024, 13.702], [7.043, 6.906, 11.825], [8.75, 0.979, 11.265], [10.16, 4.316, 10.115], [4.936, 7.294, 7.282], [7.132, 4.53, 13.79], [0.49, 3.2, 10.913], [6.409, 2.52, 8.089], [6.594, 1.3, 9.151], [6.242, 6.45, 7.729], [3.897, 1.666, 8.919], [8.523, 5.543, 8.709], [9.606, 8.609, 11.702], [10.264, 0.127, 6.53], [8.022, 0.821, 9.811], [1.328, 5.196, 17.087], [3.104, 8.261, 12.797], [7.394, 5.51, 12.538], [5.552, 7.308, 12.301], [9.132, 2.937, 6.194], [0.816, 5.0, 6.117], [6.099, 10.469, 8.34], [2.13, 7.907, 10.392], [6.217, 2.586, 6.464], [9.75, 4.507, 8.583], [8.477, 4.189, 14.57], [9.269, 3.171, 7.798], [0.504, 5.069, 7.715], [4.152, 6.164, 6.406], [0.719, 6.55, 5.553], [4.378, 9.187, 10.722], [3.755, 4.588, 6.636], [6.198, 3.348, 13.148], [2.544, 9.824, 8.711], [3.454, 4.271, 8.2], [0.436, 8.009, 12.408], [7.463, 6.754, 8.722], [4.638, 1.571, 12.66], [7.592, 1.424, 12.323], [3.888, 0.28, 6.716], [4.923, 3.544, 6.138], [3.289, 8.69, 9.592], [9.679, 10.195, 7.993], [9.305, 0.617, 21.734], [2.902, 2.442, 23.407], [0.176, 2.434, 23.601], [4.306, 7.684, 23.897], [2.934, 0.685, 25.358], [8.185, 0.686, 25.358], [8.41, 7.676, 18.035], [8.029, 1.259, 17.274], [0.17, 5.931, 23.606], [8.18, 4.185, 25.372], [6.918, 3.044, 19.926], [0.625, 10.507, 18.132], [2.953, 0.013, 17.07], [7.725, 10.577, 15.081], [9.552, 4.181, 23.897], [2.93, 4.183, 25.367], [0.495, 0.679, 25.416], [0.446, 3.167, 15.55], [2.893, 5.928, 23.41], [9.439, 6.516, 16.573], [8.143, 5.928, 23.411], [9.918, 6.033, 21.083], [8.152, 2.444, 23.411], [0.176, 9.429, 23.598], [4.145, 0.709, 21.746], [3.91, 7.707, 21.74], [1.643, 2.433, 24.989], [8.182, 7.682, 25.362], [1.332, 10.223, 21.068], [5.741, 7.688, 25.427], [3.874, 3.861, 17.86], [1.389, 1.266, 16.64], [1.447, 6.218, 20.91], [3.194, 5.34, 19.216], [4.306, 4.185, 23.896], [6.894, 2.437, 24.994], [5.422, 9.433, 23.605], [9.325, 4.187, 21.762], [8.666, 9.284, 19.566], [8.039, 6.287, 19.928], [9.53, 7.839, 21.762], [6.803, 0.925, 21.26], [2.282, 1.185, 14.676], [0.491, 7.682, 25.422], [7.312, 3.05, 17.964], [5.746, 0.685, 25.419], [9.558, 7.68, 23.894], [5.738, 4.185, 25.425], [0.275, 9.429, 19.64], [4.311, 0.687, 23.893], [2.93, 7.682, 25.364], [6.89, 5.934, 24.997], [5.427, 2.438, 23.604], [8.409, 2.365, 21.309], [5.419, 5.936, 23.61], [3.113, 9.537, 21.248], [2.9, 9.432, 23.408], [3.471, 5.83, 21.224], [1.548, 6.382, 18.674], [5.81, 9.737, 17.126], [1.642, 9.429, 24.989], [2.59, 7.527, 17.197], [8.152, 9.432, 23.409], [5.063, 2.316, 20.982], [0.488, 4.18, 25.423], [9.562, 0.681, 23.891], [6.892, 9.434, 24.991], [4.3, 4.046, 21.768], [5.58, 3.061, 17.17], [1.638, 5.929, 24.993], [10.039, 0.67, 15.841], [7.85, 9.67, 21.372], [7.251, 5.048, 17.226], [8.672, 0.236, 16.315], [1.152, 2.68, 18.232], [9.363, 3.652, 17.676], [10.2, 4.85, 15.83], [4.096, 2.607, 19.363], [9.653, 2.362, 19.702], [5.516, 5.925, 20.411], [0.2, 4.677, 19.455], [6.437, 7.621, 18.777], [0.875, 5.58, 14.233], [10.408, 3.326, 18.798], [8.681, 9.31, 16.915], [6.669, 8.0, 21.244], [3.748, 8.884, 17.899], [3.887, 2.306, 14.503], [5.054, 0.984, 15.231], [3.002, 2.791, 16.425], [2.154, 5.933, 12.036], [4.324, 9.828, 19.468], [6.607, 6.92, 20.161], [6.192, 5.781, 16.363], [4.274, 8.593, 15.499], [4.811, 5.627, 16.987], [2.227, 8.357, 19.505], [5.432, 9.604, 13.227], [10.258, 7.373, 19.023], [6.078, 5.152, 14.92], [6.718, 7.218, 16.189], [5.92, 9.43, 15.246]]}, "run_times": ["melt and quench of 2 cells with the learned potential PET-MAD, 64 runs (174 atoms): 2,369 to 5,615 s each on 4 vCPUs (AMD EPYC, Intel Xeon).", "r²SCAN relaxation, 128 runs (174 atoms): 483 to 8,116 s each on 16 vCPUs (AMD EPYC, Intel Xeon).", "HSE06 single point, 4 runs (174 atoms): 619 to 844 s each on 16 vCPUs (AMD EPYC)."]}